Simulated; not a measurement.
{"material": "amorphous Ga₀.₈Si₀.₂O₁.₁₆N₀.₂₉ on monolayer MoTe₂", "family": "amorphous insulators on monolayer channels", "design": {"channel": "MoTe2", "host": "Ga", "guest": "Si", "share": 0.2, "nitrogen": 0.2}, "what": "one periodic stack of amorphous Ga₀.₈Si₀.₂O₁.₁₆N₀.₂₉ and monolayer MoTe₂, with two interfaces", "formula": "Ga56Mo12H8N22O83Si14Te24", "method": "A stack is periodic, with one perfect trigonal prismatic sheet of 12 formula units between the two faces of a film of the insulator. The film was melted and quenched alone by the learned potential PET-MAD, with every mass set to 25 u, and four hydrogens on each face, which extra anions balance (two H₂O in an oxide). Restraints kept it within 21 Å, the anions apart, and each hydrogen on an anion near its face. That potential, with D3's dispersion, laid the sheet on the film and set the stack's height. Then r²SCAN+rVV10 relaxed its atoms for up to about eight steps at Γ, and r²SCAN at one other k-point lined up the sheet and the film's middle by the potentials at their atoms. The insulator's edges are medians over 6 cells of the glass alone, which PET-MAD quenched and r²SCAN relaxed. They are from PBE0 with 1/ε∞ of exact exchange, in one snapshot of PET-MAD's zero-point and 300 K vibrations. The sheet is cut from the 2H crystal, as r²SCAN+rVV10 relaxes that. Its edges are the free sheet's in HSE06, each moved as spin–orbit coupling moves r²SCAN's. The code is our DFT code, but for the crystal, the spin–orbit shifts and the glass's ε∞, which are VASP's.", "check_against_measurements": {"summary": "This method failed its check, against 20 barriers for holes by photoemission on MoS₂ and WS₂ of one or more layers. A change of insulator was 1.31 eV off (root mean square), where 0.5 was allowed and predicting no change gives 1.28. The values were 1.0 eV off, and the worst, one each of TiO₂ and ZnO, 2.5 eV. Three changes of channel on silica were 0.95 eV off, against 0.57. Six conduction edges by internal photoemission were from 0.4 eV too low to 1.4 eV too high. These figures are from before hydrogen was tethered to the anions in the melt. The channel's gap, which the barrier for electrons subtracts, is unchecked, as are the density, the permittivity and the bonds.", "properties": {}}, "caveats": ["The barriers rest on the dipoles of the film's faces, which the potential and the assumed amount of hydrogen set, and the standard errors leave that out. The potential feels no long-range field, and nothing keeps a film unpolarised. So a stack's barriers are for the film's middle, between faces whose own can differ by 2 eV. An insulator that is grown on a sheet may meet it quite differently, and its screening of the sheet's gap isn't included.", "A stack has a gap if r²SCAN gives it over 0.3 eV at its one k-point. The others are averaged in, and the mean is unsound if they are the majority.", "By our own rule, a cell is partly crystallised if its cations' strongest Bragg peak is over half a perfect crystal's. Glassy ones have 0.15 to 0.4 of it, and some lie between.", "The hybrid's gaps of these glasses can miss those of real films by about 2 eV either way. Silica's is 9.9 eV against a measured 8.9 (Afanas'ev and Stesmans, 2000).", "The quick quench leaves defects in some films, such as molecules of water, or silicon with under four anions."], "this_stack": {"electron_barrier_ev": -0.874, "hole_barrier_ev": 3.847, "r2scan_gap_at_one_k_point_ev": 0.319}, "mean_of_all_stacks": {"electron_barrier_ev": -0.237, "hole_barrier_ev": 3.215, "percent_with_a_gap": 93.75}, "partly_crystallised": false, "strongest_bragg_peak_of_the_cations": 0.182, "closest_pair_across_without_hydrogen": {"atoms": "Te–O", "angstrom": 2.99}, "hydrogens_on_no_anion": 0, "oxygens_with_two_or_more_hydrogens": 1, "silicons_with_under_four_anions": 0, "quench_ps": 14.7, "structure_from_learned_potential": {"lattice_angstrom": [[12.271, 0.0, 0.0], [-6.135, 10.627, 0.0], [0.0, 0.0, 27.686]], "sites_fractional": [["Mo", 0.1473, 0.6291, 0.0629], ["Te", 0.8131, 0.2946, 0.999], ["Te", 0.8131, 0.2957, 0.1289], ["Mo", 0.314, 0.9621, 0.0635], ["Te", 0.9781, 0.6282, 0.9988], ["Te", 0.9798, 0.6262, 0.1275], ["Mo", 0.1468, 0.1295, 0.0646], ["Te", 0.8124, 0.7961, 0.0001], ["Te", 0.8118, 0.7944, 0.1291], ["Mo", 0.3144, 0.4634, 0.0643], ["Te", 0.9795, 0.1285, 0.9998], ["Te", 0.9808, 0.1296, 0.1296], ["Mo", 0.4801, 0.7951, 0.0641], ["Te", 0.1471, 0.4616, 0.9988], ["Te", 0.1474, 0.4638, 0.1286], ["Mo", 0.4794, 0.2942, 0.0651], ["Te", 0.1464, 0.9625, 0.9993], ["Te", 0.1475, 0.9625, 0.1285], ["Mo", 0.6458, 0.6273, 0.0647], ["Te", 0.3135, 0.2953, 0.0001], ["Te", 0.3136, 0.2967, 0.1295], ["Mo", 0.8136, 0.963, 0.0649], ["Te", 0.4811, 0.6289, 0.9992], ["Te", 0.4808, 0.629, 0.1297], ["Mo", 0.6463, 0.1289, 0.0643], ["Te", 0.3145, 0.7952, 0.998], ["Te", 0.3124, 0.7949, 0.1284], ["Mo", 0.8114, 0.4604, 0.0636], ["Te", 0.4805, 0.1297, 0.9991], ["Te", 0.4794, 0.1275, 0.1294], ["Mo", 0.9794, 0.7953, 0.0639], ["Te", 0.6429, 0.4583, 0.0002], ["Te", 0.647, 0.4617, 0.1298], ["Mo", 0.9805, 0.296, 0.0643], ["Te", 0.6472, 0.9624, 0.9996], ["Te", 0.646, 0.9619, 0.1294], ["Ga", 0.2987, 0.7533, 0.4572], ["O", 0.9275, 0.6432, 0.767], ["O", 0.0974, 0.5064, 0.767], ["O", 0.3422, 0.6165, 0.4216], ["O", 0.6647, 0.49, 0.5031], ["Ga", 0.3429, 0.164, 0.5775], ["O", 0.9729, 0.0587, 0.296], ["N", 0.5636, 0.5291, 0.3425], ["Ga", 0.0736, 0.61, 0.543], ["Ga", 0.2003, 0.1858, 0.406], ["O", 0.2029, 0.7619, 0.6707], ["O", 0.9865, 0.2214, 0.5619], ["O", 0.6092, 0.9198, 0.7637], ["N", 0.2372, 0.6654, 0.5712], ["O", 0.5903, 0.2581, 0.8533], ["Si", 0.9278, 0.0561, 0.4286], ["Ga", 0.1399, 0.1994, 0.2997], ["Ga", 0.6758, 0.9262, 0.3758], ["O", 0.6155, 0.1963, 0.7665], ["N", 0.5571, 0.3476, 0.3934], ["O", 0.9233, 0.9269, 0.4056], ["O", 0.4207, 0.1151, 0.5297], ["O", 0.1162, 0.1368, 0.7812], ["O", 0.2834, 0.5897, 0.837], ["Ga", 0.877, 0.7444, 0.5435], ["Ga", 0.7472, 0.4783, 0.5597], ["Ga", 0.4401, 0.9758, 0.3692], ["Ga", 0.7674, 0.1667, 0.4481], ["O", 0.914, 0.612, 0.544], ["Ga", 0.8619, 0.8557, 0.8118], ["Ga", 0.5459, 0.5159, 0.2713], ["O", 0.2571, 0.8753, 0.4814], ["Ga", 0.7221, 0.4787, 0.4417], ["O", 0.7577, 0.6144, 0.914], ["O", 0.2885, 0.3392, 0.7112], ["O", 0.7167, 0.1302, 0.8401], ["O", 0.7292, 0.9997, 0.6744], ["N", 0.3766, 0.9928, 0.7167], ["Ga", 0.1003, 0.8446, 0.2703], ["Si", 0.0408, 0.3005, 0.3671], ["Ga", 0.4329, 0.1008, 0.7735], ["O", 0.2017, 0.4515, 0.506], ["O", 0.7158, 0.3942, 0.3178], ["O", 0.2534, 0.1858, 0.3434], ["Ga", 0.8176, 0.9366, 0.608], ["O", 0.4516, 0.5634, 0.5575], ["O", 0.3117, 0.3573, 0.4215], ["Ga", 0.7108, 0.2428, 0.7074], ["O", 0.9556, 0.0782, 0.6384], ["Ga", 0.3367, 0.0438, 0.4703], ["Ga", 0.6489, 0.608, 0.8692], ["O", 0.2996, 0.8104, 0.3914], ["Ga", 0.2642, 0.802, 0.6077], ["O", 0.741, 0.7564, 0.5073], ["O", 0.1342, 0.3349, 0.3214], ["O", 0.7608, 0.8042, 0.656], ["O", 0.067, 0.7702, 0.3944], ["Si", 0.3838, 0.5389, 0.8235], ["O", 0.8238, 0.2545, 0.654], ["O", 0.9875, 0.4395, 0.5619], ["Ga", 0.7486, 0.0563, 0.7909], ["Ga", 0.8067, 0.3511, 0.3587], ["Ga", 0.0933, 0.9354, 0.6079], ["Ga", 0.273, 0.0591, 0.3134], ["O", 0.7066, 0.6066, 0.5796], ["N", 0.4587, 0.7674, 0.4895], ["O", 0.4767, 0.5563, 0.8708], ["O", 0.6872, 0.2105, 0.3941], ["O", 0.5149, 0.5331, 0.6582], ["Si", 0.5858, 0.3897, 0.332], ["O", 0.0993, 0.4123, 0.4091], ["Ga", 0.5215, 0.345, 0.8267], ["O", 0.0605, 0.8968, 0.6748], ["O", 0.3986, 0.2305, 0.7842], ["O", 0.7027, 0.7557, 0.8368], ["O", 0.0555, 0.2991, 0.6904], ["O", 0.0935, 0.5892, 0.3632], ["N", 0.7812, 0.0337, 0.4244], ["Si", 0.855, 0.5209, 0.6765], ["Si", 0.0389, 0.751, 0.8008], ["O", 0.5533, 0.938, 0.3488], ["Ga", 0.6815, 0.8602, 0.7152], ["O", 0.5226, 0.7752, 0.6821], ["Ga", 0.2709, 0.271, 0.7702], ["O", 0.1253, 0.6925, 0.824], ["O", 0.2315, 0.3495, 0.6222], ["Ga", 0.0876, 0.7761, 0.4637], ["O", 0.3041, 0.388, 0.8168], ["Ga", 0.7925, 0.4932, 0.7853], ["Ga", 0.897, 0.6448, 0.3734], ["Ga", 0.2428, 0.4524, 0.4421], ["O", 0.8808, 0.0208, 0.8104], ["Si", 0.5683, 0.2217, 0.4173], ["O", 0.2537, 0.5304, 0.6843], ["O", 0.762, 0.4183, 0.7171], ["N", 0.8541, 0.72, 0.3224], ["N", 0.8617, 0.4863, 0.4049], ["N", 0.1614, 0.0908, 0.569], ["Ga", 0.4012, 0.6459, 0.7212], ["N", 0.4512, 0.0771, 0.4235], ["Ga", 0.8947, 0.1635, 0.6787], ["O", 0.492, 0.3455, 0.2851], ["Ga", 0.0225, 0.5113, 0.4234], ["O", 0.1883, 0.7919, 0.3069], ["O", 0.8202, 0.6353, 0.6758], ["N", 0.6516, 0.5109, 0.8087], ["Ga", 0.928, 0.9051, 0.3343], ["O", 0.3366, 0.0757, 0.6329], ["O", 0.5049, 0.5649, 0.4589], ["Si", 0.4865, 0.6866, 0.4428], ["Ga", 0.0202, 0.3411, 0.5185], ["O", 0.2154, 0.0938, 0.4578], ["Ga", 0.5785, 0.9079, 0.6348], ["Ga", 0.0827, 0.0191, 0.5056], ["O", 0.8027, 0.4599, 0.6236], ["N", 0.9689, 0.7572, 0.2289], ["Ga", 0.1534, 0.6079, 0.703], ["Ga", 0.4136, 0.4394, 0.6082], ["O", 0.7514, 0.8595, 0.3355], ["O", 0.15, 0.8389, 0.5808], ["N", 0.0431, 0.1773, 0.3968], ["N", 0.302, 0.7137, 0.7528], ["Si", 0.2029, 0.6281, 0.8003], ["Ga", 0.0904, 0.1884, 0.5953], ["O", 0.4175, 0.0697, 0.3246], ["O", 0.9251, 0.8755, 0.586], ["O", 0.9936, 0.5436, 0.6804], ["N", 0.9932, 0.8403, 0.491], ["O", 0.2411, 0.9988, 0.2463], ["Si", 0.0264, 0.1474, 0.8208], ["O", 0.0124, 0.2693, 0.8193], ["N", 0.7688, 0.6465, 0.4154], ["O", 0.4266, 0.3346, 0.8855], ["Ga", 0.1967, 0.8858, 0.7076], ["N", 0.4733, 0.6096, 0.7726], ["N", 0.6645, 0.9077, 0.5794], ["Ga", 0.8109, 0.686, 0.2557], ["Ga", 0.6989, 0.6932, 0.3591], ["Ga", 0.6004, 0.5955, 0.5207], ["N", 0.1135, 0.6326, 0.473], ["N", 0.6553, 0.6201, 0.2278], ["Ga", 0.4788, 0.4507, 0.4035], ["Si", 0.1655, 0.7384, 0.3606], ["O", 0.9677, 0.803, 0.8368], ["O", 0.4404, 0.9348, 0.6269], ["O", 0.9074, 0.3108, 0.4695], ["Ga", 0.6759, 0.6316, 0.6421], ["Ga", 0.8943, 0.8041, 0.6969], ["Si", 0.439, 0.0518, 0.6607], ["Ga", 0.3305, 0.6076, 0.5408], ["Ga", 0.6392, 0.6482, 0.7769], ["N", 0.7864, 0.8002, 0.7477], ["O", 0.5799, 0.1648, 0.6641], ["O", 0.6353, 0.2895, 0.4682], ["Ga", 0.6019, 0.9132, 0.5198], ["O", 0.0714, 0.1275, 0.8743], ["O", 0.1278, 0.8663, 0.766], ["Ga", 0.8452, 0.7929, 0.4517], ["O", 0.9077, 0.2841, 0.3506], ["Si", 0.6902, 0.2396, 0.8219], ["N", 0.8276, 0.3763, 0.8122], ["Ga", 0.8508, 0.3442, 0.6002], ["Ga", 0.4291, 0.8855, 0.7637], ["O", 0.4486, 0.3307, 0.579], ["O", 0.4188, 0.9765, 0.8126], ["Si", 0.202, 0.3747, 0.6797], ["Ga", 0.9526, 0.3523, 0.7853], ["O", 0.7141, 0.3088, 0.5592], ["Ga", 0.5928, 0.188, 0.5221], ["O", 0.2167, 0.2058, 0.2429], ["O", 0.971, 0.0649, 0.4846], ["O", 0.5989, 0.7613, 0.4057], ["O", 0.0953, 0.9471, 0.3206], ["O", 0.6443, 0.0765, 0.5002], ["O", 0.832, 0.1913, 0.7423], ["H", 0.9844, 0.7912, 0.1949], ["H", 0.9076, 0.0807, 0.2956], ["H", 0.3067, 0.2566, 0.2477], ["H", 0.2133, 0.0535, 0.2319], ["H", 0.429, 0.4197, 0.8847], ["H", 0.0348, 0.1475, 0.9012], ["H", 0.3385, 0.2722, 0.881], ["H", 0.8395, 0.6693, 0.8995]]}, "structure_after_r2scan": {"lattice_angstrom": [[12.271, 0.0, 0.0], [-6.135, 10.627, 0.0], [0.0, 0.0, 27.686]], "sites_fractional": [["Mo", 0.1014, 0.6134, 0.0568], ["Te", 0.7637, 0.2793, 0.9904], ["Te", 0.7636, 0.2799, 0.1214], ["Mo", 0.2641, 0.9461, 0.0566], ["Te", 0.9336, 0.6131, 0.9928], ["Te", 0.9291, 0.6099, 0.1192], ["Mo", 0.098, 0.1138, 0.0568], ["Te", 0.7635, 0.7817, 0.9923], ["Te", 0.7653, 0.7808, 0.1225], ["Mo", 0.2634, 0.4464, 0.0572], ["Te", 0.9303, 0.1136, 0.9924], ["Te", 0.9311, 0.115, 0.1215], ["Mo", 0.4312, 0.7815, 0.0576], ["Te", 0.099, 0.4474, 0.9912], ["Te", 0.0976, 0.4465, 0.1223], ["Mo", 0.4296, 0.2792, 0.0567], ["Te", 0.098, 0.9472, 0.9914], ["Te", 0.098, 0.9475, 0.1214], ["Mo", 0.5989, 0.6139, 0.0575], ["Te", 0.2633, 0.2804, 0.9922], ["Te", 0.2645, 0.2802, 0.122], ["Mo", 0.7632, 0.9467, 0.0573], ["Te", 0.4311, 0.6145, 0.993], ["Te", 0.4315, 0.6135, 0.1223], ["Mo", 0.5984, 0.1133, 0.0563], ["Te", 0.2658, 0.7805, 0.9916], ["Te", 0.2642, 0.7807, 0.1225], ["Mo", 0.7611, 0.4434, 0.0557], ["Te", 0.4307, 0.1129, 0.9914], ["Te", 0.4312, 0.1131, 0.1215], ["Mo", 0.9308, 0.7816, 0.0564], ["Te", 0.5945, 0.4456, 0.9923], ["Te", 0.5967, 0.4451, 0.122], ["Mo", 0.9312, 0.2824, 0.0563], ["Te", 0.5971, 0.9459, 0.9917], ["Te", 0.5979, 0.948, 0.1224], ["Ga", 0.3092, 0.7601, 0.4595], ["O", 0.9335, 0.6432, 0.7705], ["O", 0.1056, 0.5081, 0.7693], ["O", 0.3517, 0.621, 0.4233], ["O", 0.6744, 0.4942, 0.5042], ["Ga", 0.3524, 0.1678, 0.5793], ["O", 0.9805, 0.0663, 0.2997], ["N", 0.5741, 0.5336, 0.3444], ["Ga", 0.0836, 0.6163, 0.5444], ["Ga", 0.2101, 0.1907, 0.4082], ["O", 0.2137, 0.7656, 0.6718], ["O", 0.9981, 0.2276, 0.5634], ["O", 0.6178, 0.923, 0.7656], ["N", 0.2481, 0.6702, 0.5723], ["O", 0.5948, 0.258, 0.8536], ["Si", 0.9372, 0.061, 0.4302], ["Ga", 0.1481, 0.2041, 0.3023], ["Ga", 0.6837, 0.9298, 0.3769], ["O", 0.6241, 0.1972, 0.7677], ["N", 0.5706, 0.355, 0.3965], ["O", 0.9356, 0.934, 0.4064], ["O", 0.431, 0.1203, 0.5317], ["O", 0.1215, 0.1405, 0.7804], ["O", 0.2942, 0.5924, 0.8374], ["Ga", 0.8872, 0.7488, 0.5442], ["Ga", 0.7569, 0.4824, 0.561], ["Ga", 0.4471, 0.9837, 0.3696], ["Ga", 0.7776, 0.172, 0.4499], ["O", 0.9228, 0.6157, 0.5448], ["Ga", 0.8705, 0.8576, 0.8142], ["Ga", 0.5597, 0.5179, 0.2715], ["O", 0.2682, 0.8828, 0.4834], ["Ga", 0.7326, 0.4858, 0.4425], ["O", 0.7674, 0.5979, 0.9111], ["O", 0.2978, 0.3418, 0.7115], ["O", 0.7229, 0.1306, 0.842], ["O", 0.7387, 0.0029, 0.6762], ["N", 0.3854, 0.9945, 0.7181], ["Ga", 0.1154, 0.8453, 0.2691], ["Si", 0.052, 0.3075, 0.3694], ["Ga", 0.442, 0.1032, 0.7749], ["O", 0.2128, 0.4574, 0.5078], ["O", 0.7269, 0.401, 0.3203], ["O", 0.2589, 0.1873, 0.3461], ["Ga", 0.8276, 0.9391, 0.6092], ["O", 0.462, 0.5676, 0.5588], ["O", 0.3228, 0.3625, 0.4235], ["Ga", 0.7212, 0.2453, 0.7091], ["O", 0.9647, 0.082, 0.6396], ["Ga", 0.3479, 0.051, 0.4719], ["Ga", 0.6562, 0.6053, 0.8717], ["O", 0.3114, 0.8173, 0.394], ["Ga", 0.2748, 0.8058, 0.609], ["O", 0.7518, 0.7601, 0.5087], ["O", 0.1462, 0.3414, 0.3241], ["O", 0.7717, 0.8081, 0.6574], ["O", 0.0795, 0.7786, 0.3956], ["Si", 0.3939, 0.541, 0.8244], ["O", 0.8336, 0.2581, 0.6555], ["O", 0.998, 0.4456, 0.5635], ["Ga", 0.7574, 0.0587, 0.793], ["Ga", 0.8187, 0.3587, 0.3609], ["Ga", 0.1026, 0.9383, 0.609], ["Ga", 0.2815, 0.071, 0.308], ["O", 0.7155, 0.6096, 0.5813], ["N", 0.4672, 0.7711, 0.4917], ["O", 0.4851, 0.5547, 0.8712], ["O", 0.6994, 0.2175, 0.3961], ["O", 0.524, 0.5404, 0.6594], ["Si", 0.5963, 0.3952, 0.3347], ["O", 0.1097, 0.4191, 0.4115], ["Ga", 0.5256, 0.3452, 0.8278], ["O", 0.0696, 0.9004, 0.6761], ["O", 0.4042, 0.2306, 0.7846], ["O", 0.7131, 0.7538, 0.839], ["O", 0.0646, 0.303, 0.6913], ["O", 0.106, 0.5968, 0.3655], ["N", 0.7899, 0.038, 0.426], ["Si", 0.8648, 0.5247, 0.6788], ["Si", 0.0477, 0.7526, 0.8026], ["O", 0.5626, 0.9466, 0.3509], ["Ga", 0.6907, 0.8641, 0.7176], ["O", 0.5321, 0.7795, 0.6842], ["Ga", 0.2783, 0.2727, 0.7705], ["O", 0.1349, 0.695, 0.8259], ["O", 0.2409, 0.3546, 0.6232], ["Ga", 0.0998, 0.7842, 0.4647], ["O", 0.311, 0.3908, 0.8163], ["Ga", 0.7977, 0.4929, 0.7877], ["Ga", 0.9093, 0.6524, 0.3746], ["Ga", 0.2534, 0.4572, 0.4437], ["O", 0.8882, 0.0223, 0.8125], ["Si", 0.5805, 0.2277, 0.4198], ["O", 0.2627, 0.5337, 0.6858], ["O", 0.7714, 0.4202, 0.7187], ["N", 0.8645, 0.7254, 0.3235], ["N", 0.8739, 0.4941, 0.4067], ["N", 0.1711, 0.0944, 0.5708], ["Ga", 0.4109, 0.648, 0.7225], ["N", 0.4642, 0.0824, 0.4259], ["Ga", 0.9037, 0.1667, 0.6803], ["O", 0.5013, 0.3483, 0.2882], ["Ga", 0.0342, 0.5191, 0.4252], ["O", 0.2046, 0.7998, 0.3092], ["O", 0.8285, 0.6381, 0.6787], ["N", 0.6562, 0.5092, 0.8091], ["Ga", 0.9387, 0.9095, 0.3339], ["O", 0.346, 0.0781, 0.6345], ["O", 0.5157, 0.5712, 0.4608], ["Si", 0.4953, 0.6917, 0.4446], ["Ga", 0.0312, 0.3476, 0.5202], ["O", 0.2261, 0.1001, 0.4603], ["Ga", 0.5886, 0.9103, 0.6365], ["Ga", 0.0919, 0.0234, 0.5073], ["O", 0.8159, 0.4667, 0.6253], ["N", 0.9811, 0.7485, 0.2312], ["Ga", 0.1643, 0.6128, 0.705], ["Ga", 0.4232, 0.4446, 0.6097], ["O", 0.7603, 0.8638, 0.3373], ["O", 0.158, 0.84, 0.5825], ["N", 0.0537, 0.1853, 0.4002], ["N", 0.3094, 0.7152, 0.7538], ["Si", 0.212, 0.6301, 0.802], ["Ga", 0.1001, 0.1921, 0.5968], ["O", 0.4221, 0.0794, 0.327], ["O", 0.935, 0.8788, 0.5872], ["O", 0.0038, 0.5481, 0.6833], ["N", 0.0032, 0.8452, 0.4923], ["O", 0.258, 0.9931, 0.2441], ["Si", 0.0344, 0.1487, 0.8221], ["O", 0.0185, 0.2698, 0.822], ["N", 0.7805, 0.6536, 0.4164], ["O", 0.4242, 0.3259, 0.8852], ["Ga", 0.2062, 0.8892, 0.7083], ["N", 0.484, 0.615, 0.7741], ["N", 0.674, 0.909, 0.581], ["Ga", 0.8238, 0.6847, 0.2559], ["Ga", 0.7106, 0.6979, 0.3593], ["Ga", 0.6108, 0.5997, 0.522], ["N", 0.125, 0.6405, 0.4748], ["N", 0.6689, 0.6225, 0.2287], ["Ga", 0.4895, 0.4572, 0.4051], ["Si", 0.1785, 0.7461, 0.3625], ["O", 0.9806, 0.8096, 0.838], ["O", 0.4506, 0.9382, 0.6285], ["O", 0.9166, 0.3158, 0.472], ["Ga", 0.686, 0.6357, 0.6438], ["Ga", 0.9032, 0.8081, 0.6986], ["Si", 0.4489, 0.0546, 0.6623], ["Ga", 0.3416, 0.6126, 0.5418], ["Ga", 0.6491, 0.6504, 0.7792], ["N", 0.7952, 0.8037, 0.7495], ["O", 0.5896, 0.1678, 0.666], ["O", 0.6479, 0.2932, 0.4709], ["Ga", 0.6137, 0.9173, 0.521], ["O", 0.0843, 0.126, 0.8736], ["O", 0.1356, 0.8641, 0.7663], ["Ga", 0.8564, 0.8003, 0.4525], ["O", 0.9197, 0.2919, 0.3524], ["Si", 0.6967, 0.24, 0.8237], ["N", 0.8345, 0.3766, 0.814], ["Ga", 0.8613, 0.3491, 0.6018], ["Ga", 0.4367, 0.8871, 0.7651], ["O", 0.4582, 0.3342, 0.5823], ["O", 0.4275, 0.9784, 0.8139], ["Si", 0.211, 0.3786, 0.6806], ["Ga", 0.9613, 0.3549, 0.7882], ["O", 0.7228, 0.3127, 0.5619], ["Ga", 0.6032, 0.1915, 0.5243], ["O", 0.2272, 0.1943, 0.2486], ["O", 0.9769, 0.065, 0.4866], ["O", 0.6081, 0.7683, 0.4083], ["O", 0.1044, 0.952, 0.3163], ["O", 0.6556, 0.0807, 0.5027], ["O", 0.8412, 0.1931, 0.7439], ["H", 0.996, 0.7454, 0.1955], ["H", 0.9143, 0.0869, 0.2978], ["H", 0.3124, 0.2643, 0.2469], ["H", 0.2317, 0.0414, 0.2244], ["H", 0.4248, 0.4084, 0.8872], ["H", 0.0436, 0.1324, 0.9025], ["H", 0.3363, 0.2606, 0.8827], ["H", 0.85, 0.6617, 0.8997]]}, "definitions": "The barrier for holes is the channel's valence edge less the insulator's, and that for electrons is the insulator's conduction edge less the channel's. By our own rule, the glass's valence edge passes over one filled level for every 20 anions, which in oxides usually puts it 0.2 to 0.7 eV under the highest, and with nitrogen can put it further. Its conduction edge passes over up to as many empty levels that are spread over fewer than ten atoms.", "run_times": ["r²SCAN and HSE06 on the channel in our DFT code, 2 runs (3 to 12 atoms): 17 to 235 s each on 16 vCPUs (AMD EPYC, Intel Xeon).", "melt, quench and vibrations of the glass with PET-MAD, 6 runs (125 atoms): 1,916 to 2,799 s each on 4 vCPUs (AMD EPYC).", "r²SCAN relaxation of the glass in our DFT code, 6 runs (125 atoms): 270 to 774 s each on 16 vCPUs (AMD EPYC, Intel Xeon).", "levels of the glass in our DFT code, once with HSE06 and twice with dielectric-dependent PBE0, 6 runs (125 atoms): 382 to 780 s each on 16 vCPUs (AMD EPYC).", "melt and quench of the film with PET-MAD, 16 runs (183 atoms): 1,636 to 3,829 s each on 4 vCPUs (AMD EPYC, Intel Xeon).", "relaxation of the sheet on the film with PET-MAD and D3, 16 runs (219 atoms): 461 to 968 s each on 4 vCPUs (AMD EPYC, Intel Xeon).", "r²SCAN+rVV10 relaxation of the stack in our DFT code, 16 runs (219 atoms): 124 to 299 s each on 16 vCPUs (AMD EPYC, Intel Xeon)."]}